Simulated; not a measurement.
{"step": "H in the O vacancy → the vacancy + H on a nearby anion, in a cell of charge +1", "site": "a vacancy of O", "place": "1.1 Å into the amorphous HfO₂ from interface 1, amorphous InGaZnO₄ under amorphous HfO₂", "stack": "amorphous HfO₂ on amorphous InGaZnO₄", "series": ["the reactions of one O vacancy (at O210, a vacancy of O) in a stack of amorphous HfO₂ on amorphous InGaZnO₄, by the reagent", "the step H in the O vacancy → the vacancy + H on a nearby anion, in a cell of charge +1, at the O vacancy of amorphous HfO₂ in a stack of amorphous HfO₂ on amorphous InGaZnO₄, by its depth at interface 1, amorphous InGaZnO₄ under amorphous HfO₂", "H in the O vacancy → the vacancy + H on a nearby anion, in a cell of charge +1, at the vacancy that O210 leaves in a stack of amorphous HfO₂ on amorphous InGa₃Zn₂O₈, and in stacks made from the same glass, by the channel's share of In among In and Ga"], "model": "The clean cell has 260 atoms and is 11.0 × 11.0 Å in the plane. It repeats 14 Å of amorphous InGaZnO₄ and 12 Å of amorphous HfO₂, with no vacuum. The periodic stack has 14 Å of amorphous InGaZnO₄ and 12 Å of amorphous HfO₂, with two abrupt interfaces and no hydrogen. Both glasses were melted and quenched together, with walls to keep their cations from mixing, on the learned potential NEP89, and then annealed on the learned potential PET-MAD, while a restraint kept the layers from polarising along the normal. This one was chosen from 8 that r²SCAN relaxed, by their energies, gaps, built-in fields and odd coordinations. r²SCAN aged it by keeping whichever of 280 local disturbances lowered it, and relaxed its atoms and its period at a fixed area. It is one model of many possible local structures.", "method": "Plane-wave PAW DFT in our DFT code, with waves that fade out about a cutoff of 510 eV and end at 561, the one k-point (¼, ¼, ¼) and 0.01 eV of Gaussian smearing. A model of springs sketched routes for this step, with its possible partners and the sides from which they meet. A learned potential followed those, and proposed 4 routes. The meta-GGA r²SCAN took a single point at each one's top, and relaxed the ends of each, with all atoms free in a fixed lattice. It ran a climbing-image nudged elastic band of five inner images on 2 of them, and the one with about the lowest top is given, with a preference for the named bonds and for low ends. The screened hybrid HSE06 then relaxed that route's ends and band again. The values in the double range-separated hybrid HISS are single points on HSE06's structures. A charge's periodic images are removed by this study's own solution of Komsa and Pasquarello's model for layered dielectrics. A band edge is the bulk's in the same functional, lined up by the potential in its layer. Every functional's start, top and end were solved with a search for lower electronic states. This is one step at one site of one model, and another mechanism can be lower. The energies have no vibrations, tunnelling or temperature.", "known_errors": "Against 10 measured activation energies of H₂'s reaction with dangling bonds and of the H's loss, with zero-point terms, HSE06 was 0.35 eV off on average (16% of their size). That missed our marks, but beat predicting no change between like cases. The others' mean misses were: HISS 0.36 eV (17%), r²SCAN 0.39 eV (18%). At the Si and Ge of a channel, its barriers counted from H₂ in the gas were on average 0.33 eV too low (21%), and its energies to free an H atom 0.48 eV too high (18%). Some of the measured barriers count from H₂ dissolved in the oxide, which could move that first error by 0.1 eV (6%) either way. Those are all in Si, SiGe, SiC or SiO₂, and no other material's, passivant's or step's energy was checked. In 162 cases drawn at random, a wider search from another seed found a top over 0.1 eV lower in r²SCAN for 11, by up to 1.05 eV (65% of its barrier). In 124 cases, VASP's r²SCAN barrier on the same structures differed by 0.01 eV on average (0.9%).", "notes": ["In HSE06 O201 has left its own site at the end, and lies 0.6 Å from the vacancy's. So the vacancy has moved, and the energies that use the end include that move.", "In HSE06 the program warned that an end may lie above its minimum, which would make the barrier from it too low.", "In HSE06 and r²SCAN an atom over 5 Å away moves by over 0.4 Å between the ends, so the energies may include a change in the stack itself.", "The two paths differ in whether Zn41–O191 and Zn57–O117 change, so some of the functionals' spread may come from that.", "In HSE06, HISS and r²SCAN the end has two electrons in the stack's own bands, or on atoms further from the site. Its energy then may depend on this thin cell, so no barrier or reaction energy uses it."], "conventions": "The reaction energy is the end's less the start's. Each is this route's own local minimum, with the reactants or the products side by side, and their lowest form can lie well under it. Atoms keep their numbers in the clean stack, but for added ones and the site's own H, which follow those, and z runs across the layers. Each near atom is given in one periodic image, so a bond may cross the cell's edge. An IAO charge is an atom's charge in our DFT code's intrinsic atomic orbitals. This thin cell's gap is wider than the bulk's, so it can hold a carrier on atoms that it would leave in a thick layer.", "bonds_in_HSE06": {"broken": ["In23–O91", "In23–O113", "In23–O114", "O64–Hf180", "O89–Hf173", "O131–Hf175", "Hf154–O217", "Hf161–H261", "Hf167–O201", "Hf173–H261", "Hf174–H261"], "formed": ["In23–O79", "In23–O90", "Zn41–O191", "O64–Hf173", "O85–Hf146", "O89–H261", "O131–Hf165", "Hf161–O201", "Hf174–O221"]}, "barrier_eV": {"HSE06": 2.67, "HISS": 2.87, "r²SCAN": 2.65}, "agreement_of_the_functionals": {"spread_of_the_barrier": "0.22 eV, or 8% of HSE06's barrier"}, "paths": {"HSE06": {"distance_along_it_angstrom": [0.0, 2.04, 4.15, 7.68, 8.9, 10.77, 12.63], "uncorrected_energy_eV": [0.0, 2.66, 1.49, -0.35, -0.46, -0.51, -0.56], "lengths_angstrom": {"In23–O79": [3.31, 3.32, 3.18, 3.08, 2.99, 3.02, 2.21], "In23–O90": [2.99, 2.98, 2.91, 3.0, 2.85, 2.96, 2.08], "In23–O91": [2.39, 2.34, 2.45, 2.58, 2.55, 2.67, 2.84], "In23–O113": [2.11, 2.11, 2.17, 2.15, 2.18, 2.16, 3.21], "In23–O114": [2.28, 2.27, 2.26, 2.27, 2.29, 2.26, 3.5], "Zn41–O191": [2.43, 2.42, 2.29, 2.14, 2.14, 2.14, 2.11], "O64–Hf173": [3.27, 3.1, 2.53, 2.09, 2.1, 2.1, 2.11], "O64–Hf180": [2.18, 2.2, 2.39, 3.38, 3.31, 3.35, 3.27], "O85–Hf146": [3.53, 3.45, 3.38, 2.44, 2.51, 2.46, 2.67], "O89–Hf173": [2.43, 2.59, 3.19, 3.37, 3.34, 3.54, 3.54], "O89–H261": [3.06, 1.22, 0.97, 0.97, 1.01, 0.98, 0.98], "O131–Hf165": [3.25, 3.23, 3.18, 2.34, 2.39, 2.35, 2.34], "O131–Hf175": [2.5, 2.5, 2.61, 3.43, 3.42, 3.42, 3.42], "Hf154–O217": [2.44, 2.48, 2.6, 3.07, 3.07, 3.06, 3.0], "Hf161–O201": [4.12, 4.36, 3.79, 2.29, 3.1, 2.24, 2.19], "Hf161–H261": [2.33, 4.02, 5.56, 4.81, 4.6, 5.59, 5.57], "Hf167–O201": [2.27, 2.2, 2.96, 3.81, 3.56, 3.87, 3.8], "Hf173–H261": [2.17, 2.17, 3.57, 3.48, 2.68, 4.25, 4.3], "Hf174–O221": [3.78, 3.87, 3.53, 2.07, 2.1, 2.07, 2.07], "Hf174–H261": [2.13, 2.52, 3.25, 2.87, 2.83, 3.29, 3.43]}}, "r²SCAN": {"distance_along_it_angstrom": [0.0, 2.08, 4.24, 6.68, 8.5, 10.5, 12.3], "uncorrected_energy_eV": [0.0, 2.64, 1.19, -0.2, -0.49, -0.51, -0.67], "lengths_angstrom": {"In23–O79": [3.23, 3.25, 3.1, 3.0, 2.99, 2.26, 2.23], "In23–O90": [2.95, 2.93, 2.83, 2.76, 2.78, 2.11, 2.1], "In23–O91": [2.43, 2.36, 2.46, 2.5, 2.55, 2.74, 2.79], "In23–O113": [2.13, 2.13, 2.2, 2.2, 2.19, 3.07, 3.14], "In23–O114": [2.28, 2.28, 2.28, 2.34, 2.35, 3.37, 3.42], "Zn57–O117": [2.43, 2.48, 2.54, 2.13, 2.09, 2.12, 2.12], "O64–Hf173": [3.28, 3.11, 2.42, 2.17, 2.11, 2.09, 2.11], "O64–Hf180": [2.17, 2.19, 2.44, 3.07, 3.26, 3.23, 3.28], "O85–Hf146": [3.52, 3.43, 3.36, 2.79, 2.55, 2.61, 2.6], "O89–Hf173": [2.42, 2.59, 3.21, 3.3, 3.47, 3.33, 3.55], "O89–H261": [3.04, 1.2, 0.97, 1.0, 0.98, 0.98, 0.99], "O131–Hf165": [3.26, 3.24, 3.19, 2.97, 2.39, 2.41, 2.36], "O131–Hf175": [2.49, 2.48, 2.59, 3.02, 3.38, 3.36, 3.38], "Hf154–O217": [2.44, 2.47, 2.6, 2.89, 3.01, 2.99, 3.02], "Hf161–O201": [4.14, 4.36, 3.68, 2.92, 2.21, 2.38, 2.2], "Hf161–H261": [2.34, 4.04, 5.42, 4.48, 5.3, 4.19, 5.66], "Hf167–O201": [2.24, 2.19, 3.09, 3.68, 3.92, 3.73, 3.81], "Hf173–H261": [2.15, 2.18, 3.46, 2.68, 4.06, 2.73, 4.35], "Hf174–O221": [3.83, 3.91, 3.44, 2.1, 2.06, 2.07, 2.06], "Hf174–H261": [2.13, 2.54, 3.18, 2.84, 3.13, 2.9, 3.5]}}}, "hydrogen's_vibrations_in_r²SCAN": {"moving_atoms_with_all_others_held": ["H261"], "harmonic_modes_per_cm": {"start": [885, 959, 1187], "top": ["1191i", 996, 1250], "end": [608, 1055, 3194]}, "zero_point_energy_to_add_eV": {"barrier": {"H": -0.049, "D": -0.034}, "reverse_barrier": {"H": -0.162, "D": -0.115}, "reaction_energy": {"H": 0.113, "D": 0.08}}}, "rates": {"about": "Estimates as (kT/h) exp(−barrier/kT), with any zero-point term above, and with no entropy or tunnelling. They are for atoms that already lie as at that end, so the supply of a reactant isn't in them. A barrier under 0.15 eV has none, nor has a path with no top between its ends, or an end that is held or that lies over a dip. The isotope ratio is from the harmonic partition functions of the modes above. An error of 0.1 eV is a factor of 18 at 125 °C, and of 6 at 400 °C.", "forward at 125 °C": {"log10_per_second": {"HSE06": -20.3, "HISS": -22.8, "r²SCAN": -20.0}, "spread_in_decades": 2.8, "rate_over_that_with_D_for_every_moving_H": 1.6}, "forward at 400 °C": {"log10_per_second": {"HSE06": -6.5, "HISS": -8.0, "r²SCAN": -6.3}, "spread_in_decades": 1.7, "rate_over_that_with_D_for_every_moving_H": 1.5}}, "electrons_in_HSE06": {"gap of amorphous InGaZnO₄, eV": 2.62, "start": {"iao_charges": {"H261": -0.33, "Hf174": 1.47, "Hf173": 1.49, "Hf161": 1.57, "O89": -0.77}, "localised orbitals over the valence edge of amorphous InGaZnO₄": [{"eV": 5.72, "spin": "both", "filling": 0.0, "largest_shares": {"Hf161": 0.07, "Hf174": 0.07, "Hf173": 0.06, "H261": 0.05}}]}, "top": {"iao_charges": {"H261": 0.11, "Hf174": 1.37, "Hf173": 1.25, "Hf161": 1.52, "O89": -0.76}, "localised orbitals over the valence edge of amorphous InGaZnO₄": [{"eV": 2.45, "spin": "both", "filling": 1.0, "largest_shares": {"H261": 0.3, "Hf173": 0.14, "Hf174": 0.1, "O89": 0.09}}, {"eV": 5.38, "spin": "both", "filling": 0.0, "largest_shares": {"Hf161": 0.13, "Hf174": 0.11, "H261": 0.1, "Hf173": 0.06}}]}, "end": {"iao_charges": {"H261": 0.4, "Hf174": 1.61, "Hf173": 1.54, "Hf161": 1.59, "O89": -0.75}}}, "ends_in_HSE06": {"start": [{"atom": "H261", "bonds_angstrom": {"Hf174": 2.135, "Hf173": 2.171, "Hf161": 2.331}, "bond_angles_degrees": [101.2, 101.4, 102.4]}, {"atom": "Hf174", "bonds_angstrom": {"O201": 1.942, "O117": 1.964, "O130": 2.12, "H261": 2.135, "O137": 2.155, "O257": 2.217}}, {"atom": "Hf173", "bonds_angstrom": {"O136": 2.018, "O139": 2.032, "O201": 2.17, "H261": 2.171, "O229": 2.175, "O243": 2.199, "O89": 2.434}}, {"atom": "Hf161", "bonds_angstrom": {"O72": 1.968, "O137": 2.026, "O229": 2.046, "O114": 2.131, "O213": 2.288, "H261": 2.331}}, {"atom": "O89", "bonds_angstrom": {"Hf172": 1.996, "Hf147": 2.006, "Hf173": 2.434}, "bond_angles_degrees": [101.1, 125.4, 125.9]}], "end": [{"atom": "H261", "bonds_angstrom": {"O89": 0.983}}, {"atom": "Hf174", "bonds_angstrom": {"O201": 2.058, "O117": 2.063, "O221": 2.068, "O130": 2.119, "O137": 2.143, "O257": 2.298}}, {"atom": "Hf173", "bonds_angstrom": {"O136": 1.985, "O229": 2.074, "O139": 2.106, "O201": 2.107, "O64": 2.108, "O243": 2.294}}, {"atom": "Hf161", "bonds_angstrom": {"O114": 1.949, "O72": 2.02, "O137": 2.039, "O229": 2.093, "O201": 2.187, "O213": 2.513}}, {"atom": "O89", "bonds_angstrom": {"H261": 0.983, "Hf172": 2.039, "Hf147": 2.187}, "bond_angles_degrees": [98.5, 104.5, 129.5]}]}, "near_atoms_in_HSE06_angstrom": {"start": {"H261": [1.61, -0.46, -0.54], "O89": [-1.13, -0.05, 0.76], "Hf173": [0.89, -1.28, 1.34], "O201": [1.34, 0.82, 1.66], "Hf174": [2.22, 1.49, 0.07], "O63": [-1.09, -1.49, -1.86], "Hf147": [-2.41, -0.52, -0.7], "O136": [-0.37, -2.77, 0.84], "Hf172": [-1.64, 0.72, 2.53], "O130": [0.75, 2.92, -0.47], "O243": [-0.11, -0.56, 3.16], "O91": [-2.71, 1.27, -1.54], "O229": [2.33, -2.61, 0.4], "O137": [3.92, 0.17, 0.22], "O257": [2.56, 1.9, -2.09], "O128": [-1.94, 3.16, 0.52], "O139": [2.29, -1.31, 2.82], "O109": [-3.09, -2.34, 0.28], "Hf161": [3.64, -1.57, -0.78], "Hf167": [1.73, 0.46, 3.86], "O97": [-3.5, 1.55, 2.27], "O242": [-4.25, 0.01, 0.37], "O232": [-2.58, -0.62, 3.63], "Hf143": [-0.54, 4.55, 0.01], "O214": [-1.27, -3.41, 3.17], "O90": [-2.25, 0.21, -4.32], "O114": [4.31, -0.4, -2.43], "O221": [2.39, 2.34, 3.76], "O64": [1.58, -3.78, 3.33], "Hf146": [2.3, -4.53, 1.54], "O191": [0.95, 4.15, -3.35], "In23": [-4.72, 0.72, -2.71], "Zn41": [1.91, -5.27, -1.77], "Hf180": [2.78, -2.44, 4.56], "O113": [-5.36, 2.14, -1.3], "O85": [3.62, 5.09, -1.43], "Hf165": [-2.16, 3.18, 5.16], "O217": [-0.48, -3.79, 5.41], "O79": [-4.43, -1.72, -4.92], "O131": [0.68, 4.75, 5.36], "Hf154": [-2.76, -4.54, 5.84], "Hf175": [0.65, -4.42, 7.06]}, "top, those over 0.1 Å from the start": {"H261": [0.0, 0.0, 0.0], "O89": [-1.06, 0.04, 0.6], "Hf173": [0.97, -1.37, 1.38], "O201": [1.24, 0.91, 1.81], "Hf174": [2.05, 1.46, 0.12], "O63": [-1.25, -1.49, -1.89], "Hf147": [-2.58, -0.56, -0.71], "Hf172": [-1.48, 0.75, 2.52], "O243": [-0.07, -0.67, 3.13], "O91": [-2.87, 1.25, -1.48], "O137": [3.73, 0.13, 0.17], "O139": [2.42, -1.26, 2.82], "O97": [-3.34, 1.52, 2.28], "O242": [-4.41, -0.05, 0.42], "O232": [-2.46, -0.52, 3.68], "O221": [2.47, 2.33, 3.86]}, "end, those over 0.1 Å from the start": {"H261": [-1.25, 1.3, 0.28], "O89": [-1.29, 0.39, 0.66], "Hf173": [1.04, -2.11, 1.54], "O201": [1.63, -0.62, 0.18], "Hf174": [2.18, 1.35, 0.36], "O63": [-1.22, -1.5, -1.96], "Hf147": [-2.57, -0.53, -0.85], "O136": [-0.56, -2.83, 0.62], "Hf172": [-1.62, 0.68, 2.65], "O130": [0.61, 2.6, -0.31], "O243": [0.06, -0.61, 2.97], "O91": [-2.51, 1.28, -1.64], "O229": [2.36, -3.09, 0.28], "O137": [3.98, 0.19, 0.38], "O257": [2.61, 1.85, -1.84], "O128": [-2.04, 3.0, 0.47], "O139": [2.49, -1.47, 2.93], "Hf161": [3.46, -1.53, -0.59], "Hf167": [1.8, 0.24, 3.88], "O97": [-3.47, 1.46, 2.33], "O232": [-2.42, -0.8, 3.63], "Hf143": [-0.67, 4.36, -0.11], "O214": [-1.15, -3.4, 3.04], "O90": [-2.25, 0.44, -4.37], "O114": [3.76, -0.68, -2.32], "O221": [2.09, 1.65, 2.41], "O64": [1.38, -3.95, 2.52], "Hf146": [2.42, -4.99, 1.08], "O191": [0.97, 4.09, -3.2], "In23": [-4.23, 0.4, -3.72], "Zn41": [1.82, -5.39, -2.01], "Hf180": [3.14, -2.31, 4.73], "O85": [3.52, 5.15, -1.2], "Hf165": [-1.9, 3.32, 5.09], "O217": [0.02, -3.92, 5.19], "O79": [-4.54, -1.54, -4.76], "O131": [0.3, 4.09, 4.92], "Hf154": [-2.81, -4.62, 5.89], "Hf175": [0.78, -4.29, 7.07]}}, "other_routes_in_r²SCAN": ["Its top lies 0.10 eV over the given one's."], "run_times": ["r²SCAN relaxation in our DFT code (260 atoms): 120 s on 16 vCPUs (AMD EPYC).", "r²SCAN single point with a search for lower states in our DFT code, 4 runs (260 atoms): 162 to 610 s each on 32 vCPUs (AMD EPYC).", "sketches of the reaction's routes from a model of springs: 4 s on 2 vCPUs (AMD EPYC).", "searches for saddles and their ends with a learned potential, and not DFT (260 atoms): 36 s on one shared H100.", "r²SCAN single point in our DFT code, 4 runs (260 atoms): 75 to 100 s each on 16 vCPUs (AMD EPYC).", "r²SCAN relaxation of a reaction's end in our DFT code, 8 runs (260 atoms): 303 to 1,275 s each on 16 vCPUs (AMD EPYC).", "r²SCAN elastic band in our DFT code, 2 runs (260 atoms): 1,113 to 2,262 s each on 32 vCPUs (AMD EPYC).", "HSE06 relaxation in our DFT code (260 atoms): 395 s on 32 vCPUs (AMD EPYC).", "HSE06 single point with a search for lower states in our DFT code (260 atoms): 70 s on one H100.", "HSE06 relaxation of a reaction's end in our DFT code (260 atoms): 22 s on one H200.", "HSE06 relaxation of a reaction's end in our DFT code (260 atoms): 34 s on one H100.", "HSE06 elastic band in our DFT code (260 atoms): 329 s on one H200.", "HSE06 single point with a search for lower states in our DFT code, 3 runs (260 atoms): 61 to 78 s each on one H200.", "HISS single point with a search for lower states in our DFT code (260 atoms): 89 s on one H100.", "HISS single point with a search for lower states in our DFT code, 3 runs (260 atoms): 98 to 118 s each on one H200.", "r²SCAN displacements of hydrogen in our DFT code, 3 runs (260 atoms): 283 to 417 s each on 16 vCPUs (AMD EPYC)."]}